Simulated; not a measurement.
{"formula": "HfCu6Al6", "space_group": "Immm", "property": "relaxed structure and formation energy", "method": {"name": "r²SCAN", "program": "dft", "known_error": "On alloys and other crystals with few anions or none in our tests, it missed measured formation enthalpies by 0.05 eV per atom and volumes by 1.5% on average. Its competing phases and elements may have used any of our builds. Put on one zero, their energies agreed within 0.13 meV per atom in nine of ten, but about one magnetic run in fifty ended in another state."}, "notes": ["A learned potential took the relaxation's first steps, and DFT finished it. No distortion of lower symmetry was looked for, except any that an order of spins or orbitals brings, so the crystal may be unstable against one.", "The values with spin–orbit coupling rest on a further run, with no atom moved. All the others leave it out.", "The hull is built from a list of measured and predicted phases of these elements, in the same method. Most of those were relaxed by a learned potential and then loosely by DFT, which in a few left the potential's cell as it was.", "In our tests the cohesive energies of 22 transition metals missed by 0.4 eV per atom on average, and a compound carries its elements' errors in proportion.", "The states at the Fermi level are averaged over about 0.1 eV.", "A label such as Cu1 counts that element's sites, in the structure's order.", "The formation energy is relative to hcp Hf, fcc Cu and fcc Al.", "Our list of phases has no other structure of this formula, so none was compared."], "structure": {"cell": {"a": 4.998, "b": 8.406, "c": 8.501}, "sites": [["Hf", "2a", 0, 0, 0], ["Cu", "4h", 0, 0.2649, 0.5], ["Cu", "8k", 0.25, 0.25, 0.25], ["Al", "4g", 0, 0.3436, 0], ["Al", "4i", 0, 0, 0.3438], ["Al", "4j", 0.5, 0, 0.1853]], "relaxed_in": "r²SCAN", "before_relaxation": {"source": "a calculated one from the Alexandria database", "space_group": "Immm", "cell": {"a": 5.078, "b": 8.455, "c": 8.567}, "sites": [["Hf", "2a", 0, 0, 0], ["Cu", "4h", 0, 0.2625, 0.5], ["Cu", "8k", 0.25, 0.25, 0.25], ["Al", "4g", 0, 0.3439, 0], ["Al", "4i", 0, 0, 0.3427], ["Al", "4j", 0.5, 0, 0.1815]]}}, "values": {"formation_energy_eV_per_atom": -0.34, "energy_above_hull_meV_per_atom": 0, "cohesive_energy_eV_per_atom": 4.28, "band_gap_eV": 0.0, "states_at_fermi_level_per_eV_per_atom": 0.3, "unenhanced_sommerfeld_coefficient_mJ_per_K2_per_mol_of_atoms": 0.7, "density_g_per_cm3": 6.71, "volume_Å3_per_atom": 13.74, "magnetic_order": "none", "formation_energy_with_spin_orbit_eV_per_atom": -0.339, "band_gap_with_spin_orbit_eV": 0.0, "states_at_fermi_level_with_spin_orbit_per_eV_per_atom": 0.3, "dimensions_of_bonding": 3, "is_polar": false, "nearest_neighbours_Å": {"Cu–Cu": 2.47, "Cu–Al": 2.51, "Hf–Al": 2.89}, "neighbours": {"Hf": "8 Al (2 at 2.89, 2 at 2.92 and 4 at 2.95 Å) and 12 Cu (4 at 3.19 and 8 at 3.24 Å)", "Cu1": "4 Cu at 2.47 Å, 6 Al (2 at 2.53, 2 at 2.59 and 2 at 2.66 Å) and 2 Hf at 3.19 Å [distorted icosahedron]", "Cu2": "4 Cu (2 at 2.47 and 2 at 2.50 Å), 6 Al (2 at 2.51, 2 at 2.57 and 2 at 2.59 Å) and 2 Hf at 3.24 Å [icosahedron]", "Al1": "6 Cu (4 at 2.59 and 2 at 2.66 Å), 7 Al (1 at 2.63, 2 at 2.98 and 4 at 3.12 Å) and 1 Hf at 2.89 Å", "Al2": "6 Cu (4 at 2.57 and 2 at 2.59 Å), 7 Al (1 at 2.66, 2 at 2.84 and 4 at 3.12 Å) and 1 Hf at 2.92 Å", "Al3": "6 Cu (4 at 2.51 and 2 at 2.53 Å), 5 Al (2 at 2.84, 2 at 2.98 and 1 at 3.15 Å) and 2 Hf at 2.95 Å"}, "lowest_mixture_of_other_formulas": [{"formula": "HfCu5Al7", "space_group": "Imm2", "share_of_atoms": 0.587, "formation_energy_eV_per_atom": -0.311, "structure_is_from": "Alexandria"}, {"formula": "Cu9Al4", "space_group": "P-43m", "share_of_atoms": 0.318, "formation_energy_eV_per_atom": -0.23, "structure_is_from": "the Materials Project"}, {"formula": "Hf2CuAl3", "space_group": "R-3m", "share_of_atoms": 0.095, "formation_energy_eV_per_atom": -0.502, "structure_is_from": "the Materials Project"}], "energy_above_that_mixture_meV_per_atom": -37}, "notes_on_the_results": {"notes": ["The relaxed crystal is itself among the listed phases, one from Alexandria.", "No lower state came from starting with parallel or opposed spins."]}, "run_times": {"relaxation_and_ground_state": ["The learned potential PET-MAD, first guess at the structure, which DFT may not use (13 atoms): 16 s on 4 vCPUs (Intel Xeon).", "r²SCAN single point, 8 runs: from 7 s (13 atoms, 180 k-points, light settings) to 1.8 min (26 atoms, 90 k-points, spin-polarised, light settings) on 4 vCPUs, summing to 4.5 min.", "r²SCAN single point (26 atoms, 128 k-points, spin-polarised, light settings): 3 s on one H100 GPU.", "r²SCAN single point (26 atoms, 128 k-points, spin-polarised, light settings): 26 s on 16 vCPUs (Intel Xeon).", "r²SCAN relaxation, 2 runs (13 atoms): 27 s (500 k-points, 4 steps) and 35 s (256 k-points, 5 steps) on 4 vCPUs.", "r²SCAN single point with band energies (13 atoms, 256 k-points, bands at 228 k-points): 2.1 min on 4 vCPUs (AMD EPYC 7R43).", "r²SCAN single point with density of states (13 atoms, 144 k-points, 1,152-point k-mesh for the density of states): 13 s on 4 vCPUs (AMD EPYC 9R45).", "r²SCAN+SOC single point with density of states (13 atoms, 144 k-points, 1,152-point k-mesh for the density of states): 4 s on one H100 GPU.", "Together these used 39 vCPU-minutes and 7 s of an H100."]}}